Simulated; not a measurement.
{"formula": "AgMg2InTe4", "space_group": "I-42m", "property": "point defect", "of": {"defect": "Mg vacancy"}, "method": {"name": "r²SCAN+rVV10 supercell at one k-point, searched from several starting structures in PBEsol, corrected for its size, and set against HSE06's band edges", "program": "VASP 6.6.1, with our DFT code for the band edges and the permittivity, and pydefect 0.10.1 for the correction", "known_error": "This sort of defect wasn't checked systematically, but donors' levels deeper than 0.1 eV were 0.4 eV from measured ones on average, and anion vacancies' 0.6 eV, and localised holes were up to 0.8 eV too deep; formation energies were 0.5 eV off for Schottky and Frenkel pairs, nearly all in halides, and a like calculation of neutral oxygen vacancies was 0.8 eV off."}, "notes": ["Charges from +4 to −2 were calculated, in a supercell of 48 atoms whose images lie 12.1 Å apart. There, at one mean-value k-point, away from Γ, VASP relaxed 25 defect structures with PBEsol, and then, with r²SCAN+rVV10, the best at each charge that the defect held. A relaxation stops, often at its first step in the second functional, once it is predicted to gain under 4 meV more in the first or 8 meV in the second, and that gain is counted. One that runs out of steps may have up to 50 meV left. The size correction (after Kumagai and Oba) uses a static permittivity of 8.8 to 9.1 by axis.", "The remaining notes are on the crystal's structure and ground state.", "r²SCAN+rVV10 puts Cu's and Ag's filled d levels too high, so such a compound's gap is typically 0.6 to 1.1 eV too narrow, and can close.", "With spin–orbit coupling a gap in r²SCAN+rVV10 is usually too narrow, so it needn't be nearer the real one than the gap without."], "caution": "Some of these results are doubtful; see the notes after them.", "values": {"host_band_gap_eV": 2.06, "stable_charges": [0, -1, -2], "further_charges_may_be_stable": true, "transition_levels": [{"charges": "0/-1", "above_valence_band_eV": null, "below_conduction_band_eV": null}, {"charges": "-1/-2", "above_valence_band_eV": 0.96, "below_conduction_band_eV": 1.1}], "formation_energy_with_fermi_level_at_valence_band_top_eV": {"+2": 1.86, "0": null, "-1": 2.31, "-2": 3.27}, "formation_energy_with_fermi_level_in_mid_gap_eV": 1.21, "growth_for_these_energies": {"favours_the_defect": "most", "chemical_potentials_from_elements_at_0_K_eV": {"Mg": -1.97}, "in_equilibrium_with": ["the phases into which the crystal would decompose, in its place", "solid MgTe from the Materials Project", "solid MgTe₂ from the Materials Project"]}, "opposite_growth": {"chemical_potentials_from_elements_at_0_K_eV": {"Mg": -1.64}, "in_equilibrium_with": ["the phases into which the crystal would decompose, in its place", "elemental Ag", "solid AgInTe₂ from the Materials Project", "solid MgIn₂Te₄ from the Materials Project"], "adds_to_formation_energy_eV": 0.33}, "unpaired_electrons": {"-1": 1, "-2": 0}}, "structure": {"cell": {"a": 6.484, "c": 12.718}, "sites": [["Ag", "2a", 0, 0, 0], ["Mg", "4d", 0, 0.5, 0.25], ["In", "2b", 0, 0, 0.5], ["Te", "8i", 0.2496, 0.2496, 0.1259]], "relaxed_in": "r²SCAN+rVV10", "starting_structure": "a calculated one from the Alexandria database"}, "ground_state": {"method": "r²SCAN+rVV10", "program": "our DFT code", "energy_above_hull_meV_per_atom": 9, "magnetic_order": "none"}, "notes_on_the_results": {"notes": ["Aligned by the mean electrostatic potential, HSE06's valence-band top lies 0.29 eV below r²SCAN+rVV10's, and its conduction-band bottom 0.13 eV above r²SCAN+rVV10's, whose gap is 1.64 eV with the supercell's settings. These values leave out spin–orbit coupling, which narrows the ground state's gap by 0.22 eV. Unless it is said below, a deep level stays put while those edges move, so its depth changes by that edge's shift.", "The level (0/−1) isn't given: a further hole may well be held like the one before it, but this method can't show how deeply. At the level (−1/−2) the hole is localised on a single Te (one with 1 Ag, 1 In and 1 Mg neighbours), though it is at the point of spreading. Its energy is taken from the orbital that it empties, in the distorted cell with that orbital filled, since r²SCAN would spread it out, and moves with the valence-band top from r²SCAN to HSE06. In our tests holes that spread this far over their neighbours came out 0.2 to 0.3 eV too deep in a cell of the usual size.", "At a charge of −2, its 4 nearest Te (at first 2.78 Å away) move about 0.25 Å inwards. At a charge of +2, one Te atom nearby moves 3.4 Å, into the empty site, and then has 3 Te at 2.95 to 3.00 Å. At a charge of −1 the defect has the localised hole. 42% of its orbital is on one Te, with 10% on one Ag and 14% in all on two more Te, up to 4.5 Å away. The first Te's bond to Mg, of 2.74 Å, lengthens by 0.08 Å, its bond to In, of 2.75 Å, lengthens by 0.06 Å, and its bond to Ag, of 2.76 Å, lengthens by 0.02 Å. The Te moves 0.29 Å relative to those neighbours.", "These energies put the crystal 9 meV per atom above its competing phases of other formulas, which is within the functional's error, so it is taken as level with them, which narrows the chemical potentials' range or fixes them.", "The following capture's numbers are only for information, and aren't settled, since the carrier is loosely trapped, and in GaN such a one's emission came out 0.8 eV too low. At a charge of −1 the defect can capture an electron from the conduction-band bottom, which frees 1.09 eV. The atoms then move, by 5.0 amu^½ Å in mass-weighted distance, and give 0.22 eV to phonons, so the emission peaks at 0.88 eV. Of that relaxation, 0.06 eV is the correction for the cell's size, mostly for the ions' polarisation beyond it. The motion and its forces are only those within the cell. By the forces that set off that motion, the phonons' mean energy is 18 meV, and so the Huang–Rhys factor is 12. That makes the band 0.15 eV wide at half its height in the cold, and 0.25 eV at 300 K. The two states' parabolas cross 0.90 eV up, which is the classical barrier to capture without light. Any error in HSE06's gap passes into these energies.", "At a charge of 0 at least one starting structure didn't settle, or rearranged the whole cell, and is left out. At a charge of 0 or above, the vacancy's holes can bond the anions around it in many ways. So further starting structures brought those anions together, or moved one towards the empty site. The most promising new structures, if any, were also relaxed in r²SCAN+rVV10, and count where it finds them clearly lower. A still lower one isn't ruled out.", "These further numbers aren't settled. A state at a charge of 0 isn't counted, since this method can't put a further, loosely held hole on the same footing as the trapped first one. If it is counted, then by r²SCAN+rVV10's own states, at +4, +3, +2, +1, 0, −1 and −2, without the trapped one, (+2/0) lies 0.10 eV above the valence-band top, and (0/−1) lies 0.56 eV above the valence-band top. A carrier in a wide orbital is counted from its band edge there, and moves with it from r²SCAN to HSE06. The energy of so spread a hole depends on the cell. At its one k-point, the perfect crystal's highest filled level lies 0.07 eV below the valence-band top.", "With the Fermi level at the valence-band top, In on Mg's site and a distant vacancy of In together cost 0.7 eV less, so there this vacancy may turn into such a pair. With the Fermi level at the conduction-band bottom, Ag on Mg's site and a distant vacancy of Ag together cost 0.5 eV less, so there this vacancy may turn into such a pair. Whether a charge more positive than 0 is stable isn't known, since that turns on an energy that this method can't give.", "These numbers aren't settled, and are only for information. With the Fermi level at the valence-band top, the formation energy came out at 2.02 eV at a charge of +3, 2.83 eV at +1 and 2.16 eV or less at 0. A bound isn't a run's energy, but that of the next charge with a weakly bound carrier added.", "With the Fermi level less than 0.42 eV below the conduction-band bottom its energy is below zero, so it would form until it had pushed the Fermi level back.", "At a charge of +2 it has in effect become Te on Mg's site beside a vacancy of Te. No barrier to that change was calculated, so a plain vacancy may persist, with other levels. Only the nearest neighbours are listed, so longer bonds may be left out."]}, "run_times": {"this_property": ["Our DFT code, r²SCAN single point, 2 runs (8 atoms): 8 s (32 k-points) and 9 s (147 k-points) on 4 vCPUs.", "Our DFT code, r²SCAN single point with band energies, 3 runs (8 atoms): from 5 s (32 k-points, bands at 3 k-points) to 9 s (32 k-points, bands at 39 k-points) on 4 vCPUs, summing to 22 s.", "Our DFT code, HSE06 single point with band energies (8 atoms, 32 k-points, bands at 1 k-point): 38 s on 16 vCPUs (AMD EPYC).", "Our DFT code, r²SCAN DFPT Γ-point phonons, permittivity and Born charges with their ground state (8 atoms, 75 k-points, 7×7×7 k-mesh for the density and further k-points of its own for the field's response): 67 s on 16 vCPUs (AMD EPYC).", "pydefect, finite-size charge corrections, 29 runs: 2 to 3 s each on 4 vCPUs (AMD EPYC), summing to 64 s.", "Its runs, timed or not, include those on the perfect crystal, and any on an element, but not those behind its hull of competing phases."]}}